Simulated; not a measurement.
{"formula": "ZnInGaO4", "space_group": "R3m", "property": "point defect", "of": {"defect": "Ga on In's site"}, "method": {"name": "r²SCAN supercell at one k-point, searched from several starting structures in PBEsol, corrected for its size, and set against HSE06's band edges", "program": "VASP 6.6.1, with our DFT code for the band edges and the permittivity, and pydefect 0.10.1 for the correction", "known_error": "This sort of defect wasn't checked systematically, but donors' levels deeper than 0.1 eV were 0.4 eV from measured ones on average, and anion vacancies' 0.6 eV; formation energies were 0.5 eV off for Schottky and Frenkel pairs, nearly all in halides, and a like calculation of neutral oxygen vacancies was 0.8 eV off."}, "notes": ["Charges from +2 to −2 were calculated, in a supercell of 63 atoms whose images lie 9.9 Å apart. There, at one mean-value k-point, away from Γ, VASP relaxed 23 defect structures with PBEsol, and then, with r²SCAN, the best at each charge that the defect held. A relaxation stops, often at its first step in the second functional, once it is predicted to gain under 4 meV more in the first or 8 meV in the second, and that gain is counted. One that runs out of steps may have up to 50 meV left. The size correction (after Kumagai and Oba) uses a static permittivity of 9.4 to 13.0 by axis.", "An electron that might trap itself beside it wasn't sought. Only the nearest neighbours are listed, so longer bonds may be left out.", "The remaining notes are on the crystal's structure and ground state.", "The gap of an oxide of Zn, Cd, In or tetravalent Sn in r²SCAN is often half the real one."], "caution": "Some of these results are doubtful; see the notes after them.", "structure": {"cell": {"a": 3.311, "c": 25.764}, "sites": [["Zn", "3a", 0, 0, 0], ["In", "3a", 0, 0, 0.2157], ["Ga", "3a", 0, 0, 0.4316], ["O", "3a", 0, 0, 0.0977], ["O", "3a", 0, 0, 0.3553], ["O", "3a", 0, 0, 0.5074], ["O", "3a", 0, 0, 0.9235]], "relaxed_in": "r²SCAN", "starting_structure": "a calculated one from the Materials Project"}, "values": {"stable_charges": null, "transition_levels": null, "formation_energy_with_fermi_level_at_valence_band_top_eV": null, "formation_energy_with_fermi_level_in_mid_gap_eV": null}, "ground_state": {"method": "r²SCAN", "program": "our DFT code", "energy_above_hull_meV_per_atom": 22, "magnetic_order": "none"}, "notes_on_the_results": {"notes": ["The band edges are HSE06's, by our DFT code, 3.0 eV apart. Aligned by the mean electrostatic potential, HSE06's valence-band top lies 0.96 eV below r²SCAN's, and its conduction-band bottom 0.29 eV above r²SCAN's, whose gap is 1.76 eV with the supercell's settings. Unless it is said below, a deep level stays put while those edges move, so its depth changes by that edge's shift.", "The defect's levels aren't settled, since the search for a trapped hole found only one that has at most a quarter of its orbital on any one atom, and whose depth this method can't give.", "What follows is what came out all the same, and none of it is settled. The states that are counted give no level in the gap.", "At a charge of 0, it has 6 O at 2.04 to 2.07 Å, where In had 6 O at 2.19 Å.", "At a charge of +2 it can rearrange, but the best such structure that was found misses being stable by 0.46 eV where it comes nearest: it has 6 O at 1.91 to 2.10 Å, where In had 6 O at 2.19 Å, and lies 0.3 Å off the site, and 2 O atoms have moved 0.9 Å off their sites.", "Formation energy, not settled: 0.55 eV with the Fermi level in mid-gap (0.55 eV at the valence-band top and 0.55 eV at the conduction-band bottom), under the conditions of growth that favour the defect most, with chemical potentials, counted from the elements at 0 K, of −0.78 eV for Ga and 0.00 eV for In, in equilibrium with solid ZnGa₂O₄ from the Materials Project. These energies put the crystal 22 meV per atom above its competing phases of other formulas, which is within the functional's error, so it is taken as level with them, which narrows the chemical potentials' range or fixes them.", "These further numbers aren't settled. At a charge of +1 the search for a trapped hole found one that is bound by 0.20 eV, but only 25% of it lies on its leading atom. The distortion that traps the hole costs 0.68 eV, so that its light would peak at 2.13 eV."]}, "run_times": {"this_property": ["Our DFT code, r²SCAN single point (7 atoms, 121 k-points): 4 s on 4 vCPUs (AMD EPYC).", "Our DFT code, HSE06 single point with band energies (7 atoms, 121 k-points, bands at 3 k-points): 31 s on 16 vCPUs (AMD EPYC).", "Our DFT code, r²SCAN single point with band energies (7 atoms, 432 k-points, bands at 4 k-points): 5 s on 4 vCPUs (AMD EPYC).", "Our DFT code, r²SCAN DFPT Γ-point phonons, permittivity and Born charges with their ground state (7 atoms, 256 k-points, 256-point k-mesh for the density and further k-points of its own for the field's response): 15 s on 16 vCPUs (AMD EPYC).", "pydefect, finite-size charge corrections, 26 runs: 1 to 3 s each on 4 vCPUs (AMD EPYC), summing to 55 s.", "Its runs, timed or not, include those on the perfect crystal, and any on an element, but not those behind its hull of competing phases."]}}